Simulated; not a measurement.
{"formula": "CaCuSF", "space_group": "P4/nmm", "property": "self-trapping of a carrier as a small polaron", "of": {"carrier": "hole"}, "method": {"name": "r²SCAN supercell at one k-point, searched from several distortions in PBEsol, with the carrier's self-interaction avoided by taking its energy from an orbital of the distorted, neutral cell and its forces from a run with a twentieth of it", "program": "VASP 6.6.1, with our DFT code for the permittivities", "known_error": "In 34 cases in oxides and halides, of which only three were free holes, it agreed with measurement on whether a carrier traps itself."}, "notes": ["A starting distortion around a single atom was calculated for Cu, S and F, and for no other element.", "The remaining notes are on the crystal's structure and ground state.", "r²SCAN puts Cu's and Ag's filled d levels too high, so such a compound's gap is typically 0.6 to 1.1 eV too narrow, and can close."], "values": {"trapping_energy_eV": 0.0}, "structure": {"origin_choice": 2, "cell": {"a": 3.784, "c": 8.382}, "sites": [["Ca", "2c", 0.25, 0.25, 0.3402], ["Cu", "2a", 0.75, 0.25, 0], ["S", "2c", 0.25, 0.25, 0.8247], ["F", "2b", 0.75, 0.25, 0.5]], "relaxed_in": "r²SCAN", "starting_structure": "a calculated one, made by putting other elements into a structure from the Materials Project or the Crystallography Open Database and relaxing it with the learned potential PET-OMat"}, "ground_state": {"method": "r²SCAN", "program": "our DFT code", "energy_above_hull_meV_per_atom": 3, "magnetic_order": "none"}, "notes_on_the_results": {"notes": ["The supercell has 64 atoms, and its images lie 10.7 Å apart. In that cell, at one mean-value k-point, away from Γ, VASP relaxed six starting distortions with PBEsol, in which none bound the hole, and then the likeliest of them with r²SCAN. In r²SCAN, at that k-point, the undistorted cell's highest filled orbital is 63% on Cu and 35% on S, counting only what lies within spheres about the atoms.", "No self-trapped hole was found. From the likeliest starting structure it spread too far to count as localised in both functionals, even when the forces that it exerts on the atoms were artificially increased. So the trapping energy is given as 0. A large polaron, wider than the cell, isn't ruled out."]}, "run_times": {"this_property": ["Our DFT code, r²SCAN single point (8 atoms, 72 k-points): 7 s on 4 vCPUs (AMD EPYC).", "Our DFT code, r²SCAN DFPT Γ-point phonons, permittivity and Born charges with their ground state (8 atoms, 128 k-points, further k-points of its own for the field's response): 27 s on 16 vCPUs (AMD EPYC).", "pydefect, finite-size charge corrections: 3 s on 4 vCPUs (AMD EPYC)."]}}